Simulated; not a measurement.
{"formula": "Ta2Ni9Ga", "space_group": "P4/mmm", "property": "plasma frequency and Fermi velocity", "method": {"name": "r²SCAN", "program": "The DFT code and BoltzTraP2 26.3.1", "known_error": "In our tests on 28 metals, its plasma frequencies missed the measured ones by 13% in the median and were mostly too high, most of all in the magnets Fe and FeSn, at 1.7 and 2.6 times the measured."}, "notes": ["BoltzTraP2 interpolated the bands from 355 irreducible k-points. The sums over the Fermi surface are at 300 K, without spin–orbit coupling. The plasma frequency is Drude's, unscreened. All electrons are taken to have one mean free path λ, which isn't calculated. Correlations that make electrons heavier are left out."], "structure": {"cell": {"a": 3.617, "c": 10.737}, "sites": [["Ta", "2g", 0, 0, 0.3263], ["Ni", "1c", 0.5, 0.5, 0], ["Ni", "2e", 0, 0.5, 0.5], ["Ni", "2h", 0.5, 0.5, 0.3327], ["Ni", "4i", 0, 0.5, 0.1636], ["Ga", "1a", 0, 0, 0]], "relaxed_in": "r²SCAN", "starting_structure": "a calculated one from the Alexandria database"}, "values": {"plasma_frequency_eV": 2.03, "rms_fermi_velocity_1e5_m_per_s": 1.82, "resistivity_times_mean_free_path_1e-16_ohm_m2": 24.4, "lowest_plasma_frequency_eV": 1.36, "highest_plasma_frequency_eV": 2.3, "resistivity_times_mean_free_path_along_best_axis_1e-16_ohm_m2": 19.2, "resistivity_times_mean_free_path_along_worst_axis_1e-16_ohm_m2": 54.1}, "ground_state": {"method": "r²SCAN", "program": "dft", "energy_above_hull_meV_per_atom": 40, "magnetic_order": "none"}, "notes_on_the_results": {"notes": ["The plasma frequency is 2.30 eV in the ab plane and 1.36 along c, with a root mean square of 2.03. On their own k-mesh, these sums have 0.56 states per eV and atom at the Fermi level.", "The resistivity times λ is 19.2 × 10⁻¹⁶ Ω m² in the ab plane and 54.1 along c, with a harmonic mean of 24.4."]}, "run_times": {"this_property": ["r²SCAN single point with band energies (12 atoms, 324 k-points, bands at 60 k-points): 17 s on 4 vCPUs (AMD EPYC).", "r²SCAN single point with band energies, 4 runs (12 atoms, 324 k-points): from 11 s (bands at 156 k-points) to 20 s (bands at 320 k-points) on 16 vCPUs, summing to 62 s.", "BoltzTraP2, band interpolation and Boltzmann transport, 3 runs (12 atoms, 8 bands): from 4 s (60 irreducible k-points) to 8 s (355 irreducible k-points) on 4 vCPUs (Intel Xeon), summing to 16 s.", "Together these used 19 vCPU-minutes."]}}